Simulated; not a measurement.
{"formula": "Ba3MgSb2O9", "space_group": "P-3m1", "property": "phonon spectrum", "method": {"name": "harmonic phonons by finite displacements in r²SCAN", "program": "The DFT code for the forces and phonopy 4.13 for the interpolation, with our own scripts for the force constants and sums", "known_error": "In our tests of r²SCAN on insulators without moments, the highest optical frequency at Γ, without any longitudinal shift, was typically 1.3% from the measured one (91 crystals) and the entropy at 298 K 1.2% (62), with nine in ten within about 6 and 4%, but one soft polar mode was 30% too low."}, "notes": ["The force constants are from frozen waves at 4 distinct wavevectors, on a superlattice that is at least 11 Å across.", "The LO–TO splitting is from Born charges and ε∞ found by perturbation theory with r²SCAN.", "The sums over the modes are given whether or not the crystal survives to each temperature, and leave out anharmonicity and thermal expansion.", "An instability between the calculated wavevectors could be missed, as could a weak one to a uniform strain.", "The Debye temperature is that of a Debye spectrum with the same mean frequency, and can lie far from the usual one, which rests on the sound waves.", "The dispersion's lines are in the reciprocal axes of the conventional cell, and run from Γ up to the wave that doubles the primitive cell. A point with * is interpolated, which is least sure for the lowest branches, and can make a real mode imaginary. At ζ = 0 the longitudinal modes have their shift for that direction.", "The values leave out spin–orbit coupling.", "The remaining notes are on the crystal's structure and ground state.", "The gap in r²SCAN is typically 20 to 30% too narrow, by our tests."], "values": {"has_imaginary_modes": false, "highest_frequency_cm-1": 741, "optical_frequencies_at_gamma_cm-1": [108, 109, 109, 113, 113, 115, 148, 148, 149, 157, 160, 160, 170, 170, 187, 243, 243, 243, 268, 273, 273, 278, 291, 291, 297, 297, 322, 359, 359, 364, 364, 383, 419, 477, 477, 599, 599, 607, 634, 634, 718, 741], "frequencies_at_zone_boundary_cm-1": {"A": [66, 66, 78, 78, 108, 122, 122, 124, 124, 125, 126, 129, 155, 156, 156, 174, 174, 200, 216, 234, 234, 261, 289, 289, 290, 290, 308, 308, 322, 340, 340, 359, 372, 372, 420, 458, 469, 469, 607, 607, 630, 630, 682, 727, 739], "M": [90, 90, 91, 100, 103, 106, 108, 115, 125, 148, 156, 173, 176, 180, 186, 202, 213, 220, 229, 251, 254, 261, 267, 287, 294, 295, 307, 318, 330, 336, 343, 360, 366, 420, 424, 445, 473, 549, 564, 608, 630, 644, 708, 717, 727], "L": [93, 96, 101, 104, 104, 106, 115, 115, 144, 144, 150, 167, 172, 178, 190, 209, 211, 217, 225, 252, 259, 261, 273, 286, 294, 300, 307, 318, 326, 328, 341, 343, 355, 421, 425, 445, 482, 550, 586, 599, 636, 647, 687, 716, 731]}, "dispersion_cm-1": {"(ζ, 0, 0)": {"ζ = 0": [0, 0, 0, 108, 109, 109, 113, 115, 116, 148, 149, 156, 157, 160, 167, 170, 170, 187, 243, 243, 252, 268, 273, 278, 291, 291, 293, 297, 322, 359, 359, 363, 364, 383, 419, 431, 477, 493, 599, 599, 607, 634, 707, 718, 741], "ζ = 1/4*": [55, 58, 96, 100, 107, 107, 112, 113, 118, 147, 154, 156, 162, 176, 182, 184, 194, 216, 231, 242, 261, 261, 268, 281, 282, 291, 298, 309, 332, 343, 358, 360, 367, 403, 419, 440, 475, 512, 591, 603, 623, 633, 709, 715, 735], "ζ = 1/2": [90, 90, 91, 100, 103, 106, 108, 115, 125, 148, 156, 173, 176, 180, 186, 202, 213, 220, 229, 251, 254, 261, 267, 287, 294, 295, 307, 318, 330, 336, 343, 360, 366, 420, 424, 445, 473, 549, 564, 608, 630, 644, 708, 717, 727]}, "(ζ, ζ, 0)": {"ζ = 0": [0, 0, 0, 108, 109, 109, 113, 115, 116, 148, 149, 156, 157, 160, 167, 170, 170, 187, 243, 243, 252, 268, 273, 278, 291, 291, 293, 297, 322, 359, 359, 363, 364, 383, 419, 431, 477, 493, 599, 599, 607, 634, 707, 718, 741], "ζ = 1/3*": [92, 93, 93, 96, 100, 100, 119, 119, 119, 166, 166, 167, 182, 182, 192, 198, 209, 209, 239, 263, 263, 266, 269, 269, 296, 308, 308, 318, 333, 333, 351, 352, 352, 424, 433, 433, 484, 549, 549, 626, 626, 646, 710, 710, 725], "ζ = 1/2": [90, 90, 91, 100, 103, 106, 108, 115, 125, 148, 156, 173, 176, 180, 186, 202, 213, 220, 229, 251, 254, 261, 267, 287, 294, 295, 307, 318, 330, 336, 343, 360, 366, 420, 424, 445, 473, 549, 564, 608, 630, 644, 708, 717, 727]}, "(0, 0, ζ)": {"ζ = 0": [0, 0, 0, 108, 109, 109, 113, 113, 115, 148, 148, 157, 160, 160, 168, 170, 170, 187, 243, 243, 243, 268, 273, 273, 291, 291, 297, 297, 313, 359, 359, 364, 364, 371, 419, 446, 477, 477, 599, 599, 634, 634, 680, 727, 741], "ζ = 1/4*": [39, 39, 73, 96, 96, 112, 120, 120, 120, 139, 139, 140, 153, 153, 164, 175, 175, 204, 224, 238, 238, 264, 278, 278, 290, 290, 306, 306, 318, 348, 348, 365, 370, 370, 419, 453, 473, 473, 603, 603, 632, 632, 681, 727, 740], "ζ = 1/2": [66, 66, 78, 78, 108, 122, 122, 124, 124, 125, 126, 129, 155, 156, 156, 174, 174, 200, 216, 234, 234, 261, 289, 289, 290, 290, 308, 308, 322, 340, 340, 359, 372, 372, 420, 458, 469, 469, 607, 607, 630, 630, 682, 727, 739]}}, "density_of_states": {"bin_width_cm-1": 40, "percent_of_modes": [0, 2, 16, 8, 10, 7, 8, 11, 9, 3, 5, 3, 2, 1, 2, 6, 1, 4, 2]}, "mean_frequency_cm-1": 309, "mean_frequency_by_element_cm-1": {"Ba": 116, "Mg": 291, "Sb": 237, "O": 391}, "debye_temperature_of_the_mean_frequency_K": 592, "widest_gap_cm-1": 33, "branch_groups": [{"branches": 36, "range_cm-1": [0, 458], "kinetic_energy_percent": {"O": 51, "Ba": 25, "Sb": 15}}, {"branches": 6, "range_cm-1": [469, 647], "kinetic_energy_percent": {"O": 94}}, {"branches": 3, "range_cm-1": [680, 741], "kinetic_energy_percent": {"O": 95}}], "zero_point_energy_meV_per_atom": 57.4, "vibrational_free_energy_meV_per_atom": {"50 K": 57, "100 K": 55, "200 K": 45, "298 K": 25, "600 K": -71, "1000 K": -256}, "vibrational_entropy_J_per_K_mol_atoms": {"50 K": 1.4, "100 K": 5.8, "200 K": 15.0, "298 K": 22.4, "600 K": 37.9, "1000 K": 50.2}, "isochoric_heat_capacity_J_per_K_mol_atoms": {"50 K": 3.5, "100 K": 9.6, "200 K": 16.9, "298 K": 20.2, "600 K": 23.5, "1000 K": 24.4}, "isochoric_specific_heat_at_298_K_J_per_g_K": 0.369, "mean_on_site_force_constant_N_per_m": {"Ba": 124, "Mg": 128, "Sb": 545, "O": 174}, "rms_displacement_along_one_axis_at_298_K_Å": {"Ba": 0.071, "Mg": 0.073, "Sb": 0.051, "O": 0.084}, "rms_displacement_along_one_axis_at_0_K_Å": {"Ba": 0.034, "Mg": 0.051, "Sb": 0.028, "O": 0.058}, "rms_displacement_by_axis_at_298_K_Å": {"Ba": {"c": 0.071, "perpendicular to c": 0.071}, "Mg": {"c": 0.074, "perpendicular to c": 0.073}, "Sb": {"c": 0.05, "perpendicular to c": 0.052}, "O": {"c": 0.084, "perpendicular to c": 0.083}}}, "structure": {"cell": {"a": 5.775, "c": 7.094}, "sites": [["Ba", "1a", 0, 0, 0], ["Ba", "2d", "1/3", "2/3", 0.3423], ["Mg", "1b", 0, 0, 0.5], ["Sb", "2d", "1/3", "2/3", 0.8265], ["O", "3e", 0.5, 0, 0], ["O", "6i", 0.1706, 0.8294, 0.6763]], "relaxed_in": "r²SCAN", "starting_structure": "a calculated one from the Open Quantum Materials Database"}, "ground_state": {"method": "r²SCAN", "program": "dft", "energy_above_hull_meV_per_atom": 7, "magnetic_order": "none"}, "notes_on_the_results": {"notes": ["The optical frequencies at Γ are without the shift of the longitudinal modes, which takes none above the highest.", "The zone's boundary is listed only where a wave doubles the cell. The softest mode there has 54% of its kinetic energy on Ba, 31% on Sb and 15% on O, and moves the atoms mostly perpendicular to c. Ba moves furthest.", "The remaining notes are on the crystal's structure and ground state.", "The crystal lies 7 meV per atom above another structure of this formula, a measured one (COD 4000604) in space group P6_3/mmc."]}, "run_times": {"this_property": ["r²SCAN single point (15 atoms, 144 k-points): 10 s on 4 vCPUs (AMD EPYC).", "r²SCAN single point, 52 runs: from 7 s (15 atoms, 144 k-points) to 50 s (30 atoms, 72 k-points) on 16 vCPUs, summing to 17 min.", "r²SCAN DFPT permittivity and Born charges with their ground state (15 atoms, 100 k-points, further k-points of its own for the field's response): 25 s on 16 vCPUs (AMD EPYC).", "phonopy, phonon spectrum and thermal properties from given force constants (15 atoms): 5 s on 4 vCPUs (AMD EPYC).", "phonopy, phonon density of states from given force constants (15 atoms): 4 s on 4 vCPUs (AMD EPYC).", "phonopy, phonon dispersion from given force constants (15 atoms): 2 s on 4 vCPUs (AMD EPYC).", "Together these used 4.6 vCPU-hours."]}}